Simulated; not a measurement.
{"formula": "Bi3(TeO6)(BO3)", "space_group": "P6_3", "property": "lattice thermal conductivity", "of": {"temperature_K": 600}, "method": {"name": "the phonons' Boltzmann equation with three-phonon, four-phonon and isotope scattering, and wave-like tunnelling between branches, on forces from r²SCAN", "program": "The DFT code, phono3py 4.13 and FourPhonon 1.3, with our own scripts for the force constants", "known_error": "In our test of r²SCAN near 300 K on 7 crystals with such strongly damped phonons, it was typically a factor of 1.4 from the measured value, and mostly too low."}, "notes": ["The conductivity is a mean over directions, for the perfect lattice as it is at 0 K, whether or not that survives to this temperature.", "The force constants were fitted to the forces in 50 randomly displaced supercells, with Born charges found by perturbation theory with r²SCAN.", "The strongest bonds set the cubic forces' share, which says little of a loosely held atom.", "The carriers' medians are weighted by the heat that each mode carries, and that of the free path needn't be the product of the other two. These medians follow whichever modes still carry the heat, so more scattering can raise them.", "Branches are counted from the lowest at each wavevector.", "The phonons' mesh has 225 wavevectors, and a listed mode's share of the heat is that of all its equivalent wavevectors together. The modes nearest Γ also stand for the longer waves that the mesh misses, so their shares, and those of the lowest frequencies, depend on the mesh.", "Tunnelling between branches is in the conductivity, and is left out of the shares of the heat and of the medians.", "The grains' walls are taken to scatter every phonon. The values by axis within one grain have the bulk crystal's tunnelling.", "Wavevectors q are in the reciprocal axes of the conventional cell.", "The vibrations are calculated without spin–orbit coupling, which can shift them with such heavy atoms.", "The remaining notes are on the crystal's structure and ground state.", "With spin–orbit coupling a gap in r²SCAN is usually too narrow, so it needn't be nearer the real one than the gap without."], "caution": "Some of these results are doubtful; see the notes after them.", "structure": {"cell": {"a": 8.798, "c": 5.87}, "sites": [["Bi", "6c", 0.0491, 0.3466, 0], ["B", "2a", 0, 0, 0.1851], ["Te", "2b", "1/3", "2/3", 0.5275], ["O", "6c", 0.079, 0.1799, 0.6798], ["O", "6c", 0.1249, 0.5842, 0.7161], ["O", "6c", 0.2141, 0.7538, 0.3395]], "relaxed_in": "r²SCAN", "starting_structure": "a measured one from the Crystallography Open Database"}, "values": {"conductivity_W_per_m_K": 1.4, "conductivity_by_axis_W_per_m_K": {"a": 1.3, "b": 1.3, "c": 1.5}, "isotopically_pure_conductivity_W_per_m_K": 1.4, "conductivity_in_100_nm_grains_W_per_m_K": 1.2, "conductivity_by_axis_within_one_100_nm_grain_W_per_m_K": {"a": 1.1, "b": 1.1, "c": 1.3}, "frequency_below_which_heat_is_carried_in_100_nm_grains_cm-1": {"50%": 40, "90%": 214}, "percent_of_heat_by_the_lowest_three_branches_in_100_nm_grains": 71, "lattice_thermal_diffusivity_mm2_per_s": 0.51, "isochoric_heat_capacity_MJ_per_m3_K": 2.68, "heat_carriers": {"median_free_path_nm": 15, "median_speed_km_per_s": 2.0, "median_lifetime_ps": 6.7, "percent_of_heat_capacity_that_carries_half_the_heat": 0.43}, "frequency_below_which_heat_is_carried_cm-1": {"50%": 34, "90%": 149}, "percent_of_heat_by_frequency_cm-1": {"0 to 50": 72, "50 to 100": 15, "100 to 150": 3, "150 to 200": 2, "200 to 250": 1, "250 to 300": 1, "300 to 350": 0, "350 to 400": 0, "400 to 450": 1, "over 450": 5}, "percent_of_heat_by_branch": {"1": 25, "2": 29, "3": 22, "4": 2, "5": 2, "6": 1, "7 to 84": 18}, "modes_that_carry_the_most_heat": [{"branch": 3, "at": "q = (1/5, 0, 0)", "equivalent_wavevectors": 6, "frequency_cm-1": 34, "speed_km_per_s": 3.5, "lifetime_ps": 12, "percent_of_heat": 10.1}, {"branch": 2, "at": "q = (1/5, 0, 0)", "equivalent_wavevectors": 6, "frequency_cm-1": 21, "speed_km_per_s": 2.3, "lifetime_ps": 23, "percent_of_heat": 8.2}, {"branch": 1, "at": "q = (1/5, 0, 1/9)", "equivalent_wavevectors": 12, "frequency_cm-1": 22, "speed_km_per_s": 2.0, "lifetime_ps": 18, "percent_of_heat": 7.7}, {"branch": 2, "at": "q = (1/5, 0, 1/9)", "equivalent_wavevectors": 12, "frequency_cm-1": 25, "speed_km_per_s": 2.2, "lifetime_ps": 13, "percent_of_heat": 6.5}, {"branch": 3, "at": "q = (1/5, 0, 1/9)", "equivalent_wavevectors": 12, "frequency_cm-1": 40, "speed_km_per_s": 3.0, "lifetime_ps": 5.8, "percent_of_heat": 5.4}, {"branch": 3, "at": "q = (0, 0, 1/9)", "equivalent_wavevectors": 2, "frequency_cm-1": 24, "speed_km_per_s": 3.7, "lifetime_ps": 14, "percent_of_heat": 2.9}, {"branch": 1, "at": "q = (1/5, 0, 2/9)", "equivalent_wavevectors": 12, "frequency_cm-1": 30, "speed_km_per_s": 1.8, "lifetime_ps": 11, "percent_of_heat": 2.8}, {"branch": 1, "at": "q = (1/5, 0, 0)", "equivalent_wavevectors": 6, "frequency_cm-1": 18, "speed_km_per_s": 1.8, "lifetime_ps": 12, "percent_of_heat": 2.6}], "heat_capacity_weighted_anharmonic_linewidth_percent_of_frequency": 5.5, "cubic_forces_at_classical_thermal_displacements_percent_of_harmonic": 19, "four_phonon_percent_of_heat_carrying_phonons_scattering": 14, "tunnelling_percent_of_conductivity": 40}, "ground_state": {"method": "r²SCAN", "program": "dft", "energy_above_hull_meV_per_atom": 0, "magnetic_order": "none"}, "notes_on_the_results": {"notes": ["The conductivity would be 10% higher without four-phonon scattering, and unchanged in the relaxation-time approximation.", "Our own correction for the longest sound waves, which phono3py's mesh samples poorly, gives 11% of the conductivity.", "Tunnelling isn't calculated again for the mean values without four-phonon scattering, with one isotope of each element and in grains, but is held at 0.54 W/(m K).", "By the fitted force constants, the lowest optical mode at Γ is 64 cm⁻¹, moving the atoms mostly perpendicular to c, with 90% of its kinetic energy on Bi; and the lowest mode of the waves that double the cell, at M, is 36 cm⁻¹, moving the atoms mostly along c, with 78% of its kinetic energy on Bi and 16% on O. Under 40 cm⁻¹ the fit can be off by tens of cm⁻¹, and can hide a weak instability.", "At 600 K its phonons are strongly damped. Heat then also shifts their frequencies, which is left out, and can change the value by a third or more.", "A separate calculation of its harmonic spectrum, by frozen waves, found no imaginary mode at its own wavevectors.", "The remaining notes are on the crystal's structure and ground state.", "Without spin–orbit coupling, a wide gap in r²SCAN of an oxide of Bi is typically within about 10% of the measured edge of absorption."]}, "run_times": {"this_property": ["Drawing of randomly displaced supercells: 2 s on 4 vCPUs (AMD EPYC).", "r²SCAN single point, 54 runs: from 13 s (84 atoms, 4 k-points) to 68 s (140 atoms, 6 k-points) on 16 vCPUs, summing to 27 min.", "r²SCAN DFPT permittivity and Born charges with their ground state (28 atoms, 36 k-points, further k-points of its own for the field's response): 35 s on 16 vCPUs (AMD EPYC).", "phono3py and FourPhonon, phonon Boltzmann transport with three-phonon scattering and randomly sampled four-phonon processes, after a fit of force constants to given forces (28 atoms, 225 three-phonon q-points): 4.8 min on 16 vCPUs (Intel Xeon).", "Together these used 8.7 vCPU-hours."]}}